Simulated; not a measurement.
{"step": "AlH(CH3)Cl* → AlHCl* + CH3*", "face": "θ-CuAl₂(001)", "about": "Part of a network of reactions for the thermal atomic layer deposition of CuAl2 on itself. The slab was cut from the crystal at rev-vdW-DF2's lattice (a = 6.044, c = 4.870 Å), and is 7.1 Å thick, with its lowest 55% of atoms held and Al outermost. In rev-vdW-DF2 it had the lowest surface energy of 29 endings of 9 low-index faces that aren't polar, each in its smallest cell, at chemical potentials midway between those of the film's equilibria with its two neighbouring solids. In rev-vdW-DF2's tests of this slab with Cl, CO and an adatom, a finer k-mesh than the energies' moved an energy of adsorption by up to 0.07 eV (5.8%), a wider cell (where the site was the same) by 0.02 eV (1.8%), and more held layers by 0.10 eV (8.0%), where the percentages are of those energies' mean size. The film is taken to be this form of the crystal, though it may grow in another, or be amorphous.", "method": "Plane-wave PAW DFT in our DFT code. rev-vdW-DF2 made the structures and vibrations, from starts that learned potentials proposed, and r²SCAN+rVV10, optB88-vdW and RPBE are single points on those structures. optB88-vdW is close kin to rev-vdW-DF2, so their agreement shows little, and RPBE has no dispersion, so it binds large fragments too weakly. A star marks what is adsorbed. Each fragment is alone in its cell on a clean face, where a film that grows is crowded and rough. Energies are electronic, with no zero-point energy unless they say so. The slab is Al64Cu24, with its lowest 48 atoms held, in a cell of 1.46 nm² by 25 Å, with a dipole correction. Its k-mesh is 3×3 for structures and 3×3 for energies, which are extrapolated from a Gaussian smearing of 0.2 eV. Each energy had a search for lower electronic states. rev-vdW-DF2's also tested for a magnet, and the other methods have spin only where it found one. Wavenumbers are with the slab held still, so by the reduced mass the stretch of a bond to one of its atoms is too low, by up to about half where that atom is much the lighter. Reactants and products are each at their lowest found, and apart, from runs that aren't among those timed here. Free molecules and solids were relaxed in rev-vdW-DF2 too, in cells and meshes of their own, and each method has one cutoff for them and the slab. Atoms count as bonded within 1.22 times the sum of their covalent radii plus 0.1 Å, and hollows of different stacking aren't told apart.", "search": "The learned potential PET-MAD began 18 scans and 40 guesses with the bonds half made, and refined the lowest, which it also tried at 24 other places. Another learned potential climbed from 32 copies of the lowest tops. DFT tried 2 of the lowest paths, and a lower one may exist. Moves between sites and conformers are taken to be faster than the step. One calculator jumped between all these structures, which is the likely cause of any warning on its trajectory's energy.", "known_errors": ["Against 15 barriers of small molecules on Ru, Rh, Ir and NiAl, derived from measurements (three are those of functionals that match molecular beams, one of them RPBE), the mean absolute error was 0.41 eV (46% of the mean size) in rev-vdW-DF2, 0.50 (55%) in r²SCAN+rVV10, 0.35 (39%) in optB88-vdW and 0.16 (18%) in RPBE. On average rev-vdW-DF2 put the 7 from the gas 0.56 eV (77%) too low, the 5 splittings on the surface 0.29 eV (31%) too low and the 3 recombinations 0.28 eV (22%) too high. In rev-vdW-DF2, 29 differences between them of over 0.2 eV (0.87 on average) were 58% off, and 86% had the right sign. So rev-vdW-DF2 missed our pass mark (0.2 eV and 25%, with differences under 50% off and 85% right in sign). RPBE met it. Trends between faces are barely tested. No measured case had a halogen, a precursor or a large ligand, or was on Mo or a silicide.", "In all 26 whole reactions that were checked against tabulated enthalpies (of metal halides, carbonyls and RuO₄), all four methods put the way from the gaseous precursor to the film too far uphill, by a mean 1.6 to 1.9 eV a molecule (47% to 57% of the mean size). Their spread doesn't show this error, and how it's shared among the steps is unknown.", "A random 162 steps were searched again on PET-MAD alone, about three times as hard and from another seed. In rev-vdW-DF2 its top was over 0.1 eV lower (about 14% of a typical barrier) in 24, and that much higher in 11. Only 10 of the lower ones were converged saddles that lead to the products, and those were at most 0.5 eV lower.", "As a test of the program alone, VASP made r²SCAN+rVV10 single points on the same structures for 1099 steps of smaller fragments without spin. Its barriers differed from our DFT code's by a mean 0.004 eV (0.6% of their mean size), and by at most 0.03."], "outcome": "The top is a saddle that was converged on DFT's forces, with a negative curvature along its mode. DFT relaxations from its two sides gave the structures before and after it. Those could stop at 0.05 eV/Å, so either may be a shelf and no true minimum.", "top_above_the_reactants_eV": {"rev-vdW-DF2": 0.57, "r²SCAN+rVV10": 0.54, "optB88-vdW": 0.61, "RPBE": 0.65, "range": "0.11 eV, 19% of their mean size (0.07 eV without RPBE)"}, "top_above_the_free_molecule_eV": {"rev-vdW-DF2": -1.18, "r²SCAN+rVV10": -1.41, "optB88-vdW": -1.16, "RPBE": -0.54, "range": "0.87 eV, 81% of their mean size (0.25 eV without RPBE)", "signs": "agree"}, "reaction_energy_eV": {"rev-vdW-DF2": 0.26, "r²SCAN+rVV10": 0.38, "optB88-vdW": 0.17, "RPBE": 0.14, "range": "0.24 eV, 101% of their mean size (0.21 eV without RPBE)", "signs": "agree"}, "rates": {"about": "By transition-state theory, at kT/h over the highest in free energy of the top and the two sides, with no tunnelling, diffusion or count of equivalent paths. Where two fragments meet, a constant is per site, and is to be multiplied by both coverages. The adsorbate's atoms vibrate harmonically on a rigid slab, with imaginary modes and those under 50 cm⁻¹ raised to that, which understates the entropy of what is loosely bound.", "°C": [200, 300, 400], "forward": {"rev-vdW-DF2_zero_point_change_to_the_top_eV": -0.01, "rev-vdW-DF2_prefactor_over_the_top_at_300_°C_per_s": "1.2e+12", "log10_rate_constant_per_s": {"rev-vdW-DF2": [6.1, 7.2, 7.9], "r²SCAN+rVV10": [6.5, 7.4, 8.1], "optB88-vdW": [5.7, 6.8, 7.6], "RPBE": [5.4, 6.5, 7.4], "range": [1.1, 0.9, 0.7], "range_without_RPBE": [0.8, 0.6, 0.5]}}, "backward": {"rev-vdW-DF2_zero_point_change_to_the_top_eV": 0.0, "rev-vdW-DF2_prefactor_over_the_top_at_300_°C_per_s": "4.9e+11", "log10_rate_constant_per_s": {"rev-vdW-DF2": [8.4, 8.9, 9.3], "r²SCAN+rVV10": [9.9, 10.2, 10.4], "optB88-vdW": [6.9, 7.8, 8.3], "RPBE": [6.2, 7.2, 7.8], "range": [3.7, 3.0, 2.6], "range_without_RPBE": [3.0, 2.4, 2.1]}}, "from_the_gas": {"about": "Of an ideal gas that is trapped at every collision, and then either leaves or takes this step, on 15 sites a nm².", "collisions_per_site_and_s_at_10_Pa": [9100.0, 8300.0, 7600.0], "log10_chance_per_collision": {"rev-vdW-DF2": [0.0, 0.0, 0.0], "r²SCAN+rVV10": [0.0, 0.0, 0.0], "optB88-vdW": [0.0, 0.0, 0.0], "RPBE": [-0.5, -1.2, -1.7], "range": [0.5, 1.2, 1.7], "range_without_RPBE": [0.0, 0.0, 0.0]}}}, "in_rev-vdW-DF2": {"apart": {"AlH(CH3)Cl*": "Al to 2 Al; Cl to 1 Al; H to 1 Al", "AlHCl*": "Al to 3 Al; H to 1 Al", "CH3*": "C to 1 Al"}, "along_the_path": {"before": {"eV_against_the_top_on_the_structures_mesh": -0.41, "parting_Al1–C2_Å": 1.97, "bonded": "Al to 4 Al and 1 Cu; Cl to 1 Al; H to 1 Al"}, "top": {"eV_against_the_top_on_the_structures_mesh": 0.0, "parting_Al1–C2_Å": 2.71, "bonded": "Al to 4 Al and 1 Cu; C to 1 Al; H to 1 Al"}, "after": {"eV_against_the_top_on_the_structures_mesh": -0.04, "parting_Al1–C2_Å": 3.29, "bonded": "Al to 4 Al and 1 Cu; C to 1 Al; H to 1 Al"}}, "at_the_top": {"bonds_to_the_slab_Å": {"Al1–Cu(s)": [2.46], "Al1–Al(s)": [2.69, 2.72, 2.86, 2.96], "C2–Al(s)": [2.05], "H7–Al(s)": [1.77]}, "own_bonds_Å": {"C2–H3": 1.1, "C2–H4": 1.11, "C2–H5": 1.1, "Al1–Cl6": 2.14, "Al1–H7": 1.74}, "bader_charge_e": -0.72, "bader_charges_e": {"Al1": 1.66, "C2": -0.78, "H3": 0.0, "H4": 0.01, "H5": 0.02, "Cl6": -0.81, "H7": -0.83}, "work_function_eV": {"clean": 4.06, "with_it": 4.43}, "d_band_centre_of_the_bonded_atoms_when_clean_eV": -3.8, "largest_move_of_a_slab_atom_Å": 0.48, "wavenumbers_cm-1": "83i 48 81 128 145 165 186 202 422 494 563 612 648 1169 1191 1270 1383 1397 2900 2972 3022", "structure_Å": "Al1 0.00 0.00 1.56; C2 -1.42 -2.14 2.43; H3 -1.82 -1.23 2.91; H4 -2.22 -2.90 2.52; H5 -0.56 -2.49 3.01; Cl6 1.01 -0.01 3.45; H7 -1.53 0.80 1.75; Cu(s) -0.03 -0.38 -0.87; Al(s) 1.00 1.93 -0.02; Al(s) 2.13 -1.40 0.04; Al(s) -2.22 0.64 0.12; Al(s) -1.13 -2.36 0.41"}}, "notes": ["No barrier was sought between the gas and its adsorbed state."], "run_times": ["a search for a fragment's poses with the learned potential PET-MAD (95 atoms): 606 s on 16 vCPUs (AMD EPYC).", "a search for a step's saddles with the learned potential PET-MAD (95 atoms): 1,013 s on 16 vCPUs (AMD EPYC).", "rev-vdW-DF2 search for a saddle and its ends in our DFT code, with the learned potential PET-MAD choosing the steps (95 atoms): 983 s on 16 vCPUs (AMD EPYC).", "rev-vdW-DF2 relaxation of a slab in our DFT code (88 atoms): 45 s on 16 vCPUs (AMD EPYC).", "rev-vdW-DF2 single point on a slab in our DFT code, with a search for lower electronic states, 3 runs (88 to 95 atoms): 29 to 374 s each on 16 vCPUs (AMD EPYC).", "r²SCAN+rVV10 single point on a slab in our DFT code, with a search for lower electronic states, 2 runs (88 to 95 atoms): 112 to 153 s each on 16 vCPUs (AMD EPYC).", "optB88-vdW single point on a slab in our DFT code, with a search for lower electronic states, 2 runs (88 to 95 atoms): 32 to 47 s each on 16 vCPUs (AMD EPYC).", "RPBE single point on a slab in our DFT code, with a search for lower electronic states, 2 runs (88 to 95 atoms): 34 to 48 s each on 16 vCPUs (AMD EPYC).", "searches for saddles and their ends with a learned potential, and not DFT (95 atoms): 23 s on one shared H100.", "rev-vdW-DF2 force constants of an adsorbate by finite differences in our DFT code, 2 runs (95 atoms): 699 to 739 s each on 16 vCPUs (AMD EPYC)."]}